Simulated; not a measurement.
{"material": "P4₂/mnm IrO₂(100) on Pnma Pt₂Ge₃(100)", "family": "joints between two conductors", "design": {"substrate": "Pt2Ge3", "film": "IrO2", "fit": 1}, "method": "One abrupt interface between two stoichiometric slabs in vacuum, at 0 K, with the film strained to the substrate. Indices are on the axes of each space group's standard setting. Each crystal was relaxed beforehand in r²SCAN+rVV10 in VASP. The learned potential PET-MAD ranked its faces and endings, and with D3 chose the arrangement, and but for magnetic metals and some other magnets set the film's thinning and inner displacements and each slab's far face, which DFT holds as they are. r²SCAN+rVV10 in our DFT code (PAW, 480 eV, dipole correction) relaxed up to 6 Å on each side of the interface, and the same atoms of each slab alone, for up to three pairs of endings. The values are those of the pair with the highest work of separation less the cost of its two cuts, which is the potential's less what the bare slabs gain in DFT.", "check_against_measurements": {"summary": "The works were compared with published values for 30 pairs. The 6 pairs of solid elements, whose values rest on estimated surface energies, were 0.27 J/m² off (root mean square), but the 24 of a metal on a carbide, nitride or boride, mostly measured as liquid drops and then raised by 28% (the median by which the solid metals' calculated surface energies exceed their liquids' measured surface tensions), were 1.3 J/m² too high on average, and their differences hardly beat predicting none (1.15 against 1.26 J/m²). The work functions of 41 faces, nearly all of elements, were 0.31 eV off, and 0.11 eV too low on average. Works between other compounds, and the distance, are unchecked. About a fifth of the library was added after this comparison: most of its magnets, ordered alloys and semimetals, every crystal of over 24 atoms, and those with Pr, Nd or a noble gas.", "properties": {"work of separation": {"bar": "missed, with an error in a change of 1.18 J/m², against a bar of 0.45 and 1.44 for predicting no change", "least_change_taken_as_resolved": "1.45 J/m²"}, "contact potential": {"bar": "missed, with an error in a change of 0.41 eV, against a bar of 0.30 and 0.82 for predicting no change", "least_change_taken_as_resolved": "0.45 eV"}}}, "warnings": ["Nothing tests how far the two crystals would react in time, or whether this interface could be grown. Other faces, endings or oxygen contents can give very different values."], "caution": "Some of these results are doubtful; see the notes after them.", "substrate": {"formula": "Pt2Ge3", "space_group": "Pnma", "lattice_lengths_A": [16.372, 3.434, 6.205], "face": "(100)", "cells_in_the_ending": 1, "outer_planes_before_relaxing": "Ge, Ge at 0.7 Å, Pt₂ at 1.8 Å, Ge at 3.0 Å", "on_the_relaxed_bare_face": "each element's outermost atom lies at a depth of 0.0 Å for Ge and 1.8 Å for Pt", "bare_work_function_eV": 4.87}, "film": {"formula": "IrO2", "space_group": "P4_2/mnm", "lattice_lengths_A": [4.47, 4.47, 3.159], "face": "(100)", "cells_in_the_ending": 1, "outer_planes_before_relaxing": "O, Ir at 0.9 Å, O at 1.7 Å, O at 2.2 Å", "on_the_relaxed_bare_face": "each element's outermost atom lies at a depth of 0.0 Å for O and 0.9 Å for Ir", "note": "The lattice lengths are the unstrained crystal's, and the bare levels the strained film's.", "bare_work_function_eV": 6.12}, "fit": "6 cells of IrO₂(100) on 4 of Pt₂Ge₃(100), with [001] along [001], in 85.2 Å² and 188 atoms; the film is strained by +2.4% and −1.8% in the plane and −0.7% along its normal", "values": {"work_of_separation_J_per_m2": 2.6, "shortest_distance_across_A": 1.81, "contact_potential_eV": 1.26}, "standard_errors": {}, "definitions": {"work_of_separation_J_per_m2": "The energy to part the interface into two relaxed slabs, with the film still strained.", "shortest_distance_across_A": "The shortest distance between an atom of the substrate and one of the film.", "contact_potential_eV": "The film's work function less the substrate's, on the bare faces that join."}, "search": ["the learned potential PET-MAD, with D3's dispersion, relaxed 32 placings of 2 pairs of endings, and has a work of separation of 2.40 J/m² for this one", "Pt₂Ge₃ ends, before relaxing and in one cell of its face, in Ge, Ge at 0.7 Å, Pt₂ at 1.8 Å, Ge at 3.0 Å", "IrO₂ ends, before relaxing and in one cell of its face, in O, Ir at 0.9 Å, O at 1.7 Å, O at 2.2 Å"], "other_endings": ["in the same DFT with Pt₂Ge₃ ending in Pt, Ge at 1.0 Å, Ge at 1.6 Å, Pt at 2.6 Å, which ranks 0.56 J/m² behind: contact potential +1.43 eV and work of separation 2.04 J/m², with a bare work function of 4.69 eV for Pt₂Ge₃ and O–Ge nearest across (its joined cell's furthest atom, of O, moved 0.58 Å)"], "bonding": "shortest distance across 1.81 Å (O–Ge, the film's atom first); contacts within 1.17 times their covalent radii and 0.7 Å of both atoms' shortest: O–Ge 7.0 per nm² at 1.81–1.88 Å, Ir–Ge 5.9 per nm² at 2.37–2.54 Å, Ir–Pt 1.2 per nm² at 2.94 Å", "structure": {"cell_A": [[0.0, 6.205, 0.0], [-13.736, 0.0, 0.0], [0.0, 0.0, 43.2]], "symbols": "Pt Ge Ge Pt Ge Ge Pt Pt Ge Ge Pt Ge Ge Pt Ge Ge Pt Pt Ge Ge Pt Ge Ge Pt Ge Ge Pt Pt Ge Ge Pt Ge Ge Pt Ge Ge Pt Pt Ge Ge Pt Ge Ge Pt Ge Ge Pt Pt Ge Ge Pt Ge Ge Pt Ge Ge Pt Pt Ge Ge Pt Ge Ge Pt Ge Ge Pt Pt Ge Ge Pt Ge Ge Pt Ge Ge Pt Pt Ge Ge O Ir O O Ir O O Ir O O Ir O O Ir O O Ir O O Ir O O Ir O O Ir O O Ir O O Ir O O Ir O O Ir O O Ir O O Ir O O Ir O O Ir O O Ir O O Ir O O Ir O O Ir O O Ir O O Ir O O Ir O O Ir O O Ir O O Ir O O Ir O O Ir O O Ir O O Ir O O Ir O O Ir O O Ir O O Ir O O Ir O", "substrate_atoms": 80, "positions_from_the_learned_potential_A": [[-9.44, 1.91, 6.94], [-9.44, 4.19, 7.59], [-7.73, 0.98, 8.29], [-7.73, 4.91, 9.26], [-7.73, 2.55, 10.24], [-9.44, 5.8, 10.93], [-9.44, 1.89, 11.96], [-7.73, 4.32, 12.18], [-7.73, 0.38, 13.22], [-9.44, 3.65, 13.9], [-9.44, 1.29, 14.86], [-9.44, 5.22, 15.86], [-7.73, 2.12, 16.46], [-7.7, 4.42, 17.48], [-7.69, 0.57, 18.45], [-9.43, 3.5, 18.98], [-9.43, 1.36, 20.16], [-6.77, 4.66, 21.44], [-7.96, 2.55, 21.73], [-9.0, 5.55, 21.52], [-6.01, 1.91, 6.94], [-6.01, 4.19, 7.59], [-4.29, 0.98, 8.29], [-4.29, 4.91, 9.26], [-4.29, 2.55, 10.24], [-6.01, 5.8, 10.93], [-6.01, 1.89, 11.96], [-4.29, 4.32, 12.18], [-4.29, 0.38, 13.22], [-6.01, 3.65, 13.9], [-6.01, 1.29, 14.86], [-6.01, 5.22, 15.86], [-4.29, 2.12, 16.46], [-4.35, 4.39, 17.44], [-4.26, 0.57, 18.49], [-6.12, 3.55, 19.21], [-6.0, 1.21, 20.2], [-4.18, 4.92, 20.25], [-4.3, 2.72, 21.37], [-6.23, 0.46, 22.64], [-2.57, 1.91, 6.94], [-2.57, 4.19, 7.59], [-0.86, 0.98, 8.29], [-0.86, 4.91, 9.26], [-0.86, 2.55, 10.24], [-2.57, 5.8, 10.93], [-2.58, 1.89, 11.96], [-0.86, 4.32, 12.18], [-0.86, 0.38, 13.22], [-2.58, 3.65, 13.9], [-2.58, 1.29, 14.86], [-2.58, 5.22, 15.86], [-0.86, 2.12, 16.46], [-0.81, 4.39, 17.47], [-0.86, 0.55, 18.45], [-2.57, 3.4, 19.01], [-2.5, 1.24, 20.4], [-0.87, 4.89, 20.31], [-0.68, 2.68, 21.47], [-2.52, 5.46, 22.02], [-12.88, 1.91, 6.94], [-12.88, 4.19, 7.59], [-11.16, 0.98, 8.29], [-11.16, 4.91, 9.26], [-11.16, 2.55, 10.24], [-12.88, 5.8, 10.93], [-12.88, 1.89, 11.96], [-11.16, 4.32, 12.18], [-11.16, 0.38, 13.22], [-12.88, 3.65, 13.9], [-12.88, 1.29, 14.86], [-12.88, 5.22, 15.86], [-11.16, 2.12, 16.46], [-11.2, 4.41, 17.4], [-11.13, 0.59, 18.38], [-12.75, 3.51, 19.19], [-12.83, 1.23, 20.13], [-10.93, 5.06, 20.16], [-11.21, 1.78, 22.05], [-12.75, 5.46, 21.81], [-10.97, 4.65, 36.26], [-10.46, 6.2, 35.23], [-9.55, 4.64, 34.36], [-11.88, 6.2, 33.94], [-12.72, 4.65, 33.01], [-9.02, 6.2, 32.13], [-11.31, 4.65, 31.66], [-10.43, 6.2, 30.78], [-9.54, 4.64, 29.93], [-11.82, 6.19, 29.4], [-12.72, 4.64, 28.55], [-9.06, 6.19, 27.7], [-11.34, 4.64, 27.15], [-10.43, 6.18, 26.28], [-9.5, 4.62, 25.49], [-11.75, 6.17, 24.83], [-12.74, 4.64, 24.05], [-9.2, 6.15, 23.24], [-6.39, 4.65, 36.26], [-5.88, 6.2, 35.23], [-4.97, 4.64, 34.36], [-7.31, 6.2, 33.94], [-8.14, 4.65, 33.01], [-4.44, 6.2, 32.13], [-6.74, 4.65, 31.66], [-5.86, 6.2, 30.78], [-4.96, 4.64, 29.93], [-7.25, 6.19, 29.4], [-8.15, 4.64, 28.55], [-4.45, 6.2, 27.7], [-6.76, 4.63, 27.19], [-5.85, 6.17, 26.34], [-4.93, 4.62, 25.51], [-7.26, 6.12, 24.97], [-8.15, 4.58, 24.04], [-4.6, 0.15, 23.39], [-1.81, 4.65, 36.26], [-1.3, 6.2, 35.23], [-0.39, 4.64, 34.36], [-2.73, 6.2, 33.94], [-3.57, 4.65, 33.01], [-13.6, 6.2, 32.13], [-2.16, 4.65, 31.66], [-1.28, 6.2, 30.78], [-0.38, 4.64, 29.93], [-2.67, 6.19, 29.4], [-3.56, 4.64, 28.55], [-13.61, 6.2, 27.71], [-2.17, 4.66, 27.18], [-1.26, 0.02, 26.34], [-0.35, 4.67, 25.54], [-2.65, 0.07, 25.0], [-3.51, 4.76, 24.06], [-13.73, 0.05, 23.23], [-10.97, 1.54, 36.26], [-10.46, 3.09, 35.23], [-9.55, 1.54, 34.36], [-11.88, 3.1, 33.94], [-12.72, 1.54, 33.01], [-9.02, 3.09, 32.13], [-11.31, 1.54, 31.66], [-10.43, 3.1, 30.78], [-9.54, 1.54, 29.93], [-11.82, 3.09, 29.4], [-12.72, 1.54, 28.55], [-9.06, 3.08, 27.7], [-11.35, 1.53, 27.14], [-10.43, 3.08, 26.29], [-9.53, 1.54, 25.45], [-11.77, 3.12, 24.85], [-12.63, 1.56, 24.0], [-9.12, 3.02, 23.16], [-6.39, 1.54, 36.26], [-5.88, 3.09, 35.23], [-4.97, 1.54, 34.36], [-7.31, 3.1, 33.94], [-8.14, 1.54, 33.01], [-4.44, 3.09, 32.13], [-6.74, 1.54, 31.66], [-5.86, 3.1, 30.78], [-4.96, 1.54, 29.93], [-7.25, 3.09, 29.4], [-8.15, 1.54, 28.55], [-4.48, 3.09, 27.7], [-6.78, 1.52, 27.17], [-5.87, 3.09, 26.32], [-5.03, 1.55, 25.47], [-7.16, 3.06, 24.83], [-8.04, 1.47, 24.0], [-4.41, 3.12, 23.18], [-1.81, 1.54, 36.26], [-1.3, 3.09, 35.23], [-0.39, 1.54, 34.36], [-2.73, 3.1, 33.94], [-3.57, 1.54, 33.01], [-13.6, 3.09, 32.13], [-2.16, 1.54, 31.66], [-1.28, 3.1, 30.78], [-0.38, 1.54, 29.93], [-2.67, 3.09, 29.4], [-3.56, 1.55, 28.55], [-13.62, 3.09, 27.72], [-2.18, 1.57, 27.17], [-1.25, 3.12, 26.32], [-0.34, 1.56, 25.48], [-2.53, 3.19, 24.84], [-3.55, 1.65, 24.23], [-0.04, 3.02, 23.2]], "relaxed_positions_A": [[-9.44, 1.91, 6.94], [-9.44, 4.19, 7.59], [-7.73, 0.98, 8.29], [-7.73, 4.91, 9.26], [-7.73, 2.55, 10.24], [-9.44, 5.8, 10.93], [-9.44, 1.89, 11.96], [-7.73, 4.32, 12.18], [-7.73, 0.38, 13.22], [-9.44, 3.65, 13.9], [-9.44, 1.29, 14.86], [-9.44, 5.22, 15.86], [-7.73, 2.12, 16.46], [-7.72, 4.41, 17.49], [-7.69, 0.55, 18.44], [-9.45, 3.5, 19.01], [-9.43, 1.35, 20.15], [-6.78, 4.67, 21.45], [-8.0, 2.58, 21.73], [-8.99, 5.58, 21.53], [-6.01, 1.91, 6.94], [-6.01, 4.19, 7.59], [-4.29, 0.98, 8.29], [-4.29, 4.91, 9.26], [-4.29, 2.55, 10.24], [-6.01, 5.8, 10.93], [-6.01, 1.89, 11.96], [-4.29, 4.32, 12.18], [-4.29, 0.38, 13.22], [-6.01, 3.65, 13.9], [-6.01, 1.29, 14.86], [-6.01, 5.22, 15.86], [-4.29, 2.12, 16.46], [-4.34, 4.39, 17.45], [-4.24, 0.57, 18.51], [-6.11, 3.52, 19.19], [-5.98, 1.21, 20.17], [-4.19, 4.9, 20.25], [-4.34, 2.72, 21.41], [-6.18, 0.49, 22.6], [-2.57, 1.91, 6.94], [-2.57, 4.19, 7.59], [-0.86, 0.98, 8.29], [-0.86, 4.91, 9.26], [-0.86, 2.55, 10.24], [-2.57, 5.8, 10.93], [-2.58, 1.89, 11.96], [-0.86, 4.32, 12.18], [-0.86, 0.38, 13.22], [-2.58, 3.65, 13.9], [-2.58, 1.29, 14.86], [-2.58, 5.22, 15.86], [-0.86, 2.12, 16.46], [-0.84, 4.39, 17.47], [-0.87, 0.55, 18.43], [-2.58, 3.38, 19.03], [-2.5, 1.26, 20.4], [-0.87, 4.9, 20.3], [-0.68, 2.69, 21.5], [-2.52, 5.45, 22.01], [-12.88, 1.91, 6.94], [-12.88, 4.19, 7.59], [-11.16, 0.98, 8.29], [-11.16, 4.91, 9.26], [-11.16, 2.55, 10.24], [-12.88, 5.8, 10.93], [-12.88, 1.89, 11.96], [-11.16, 4.32, 12.18], [-11.16, 0.38, 13.22], [-12.88, 3.65, 13.9], [-12.88, 1.29, 14.86], [-12.88, 5.22, 15.86], [-11.16, 2.12, 16.46], [-11.19, 4.42, 17.42], [-11.16, 0.59, 18.39], [-12.78, 3.5, 19.15], [-12.87, 1.25, 20.1], [-10.96, 5.05, 20.22], [-11.25, 1.72, 21.97], [-12.81, 5.49, 21.82], [-10.94, 4.63, 36.24], [-10.43, 6.18, 35.2], [-9.52, 4.63, 34.34], [-11.85, 6.18, 33.91], [-12.69, 4.63, 32.99], [-8.99, 6.18, 32.11], [-11.28, 4.63, 31.64], [-10.4, 6.18, 30.76], [-9.5, 4.63, 29.91], [-11.79, 6.18, 29.38], [-12.69, 4.63, 28.53], [-9.02, 6.18, 27.69], [-11.3, 4.62, 27.13], [-10.39, 6.17, 26.28], [-9.46, 4.6, 25.5], [-11.68, 6.15, 24.83], [-12.69, 4.61, 24.08], [-9.15, 6.11, 23.28], [-6.36, 4.63, 36.24], [-5.85, 6.18, 35.2], [-4.94, 4.63, 34.34], [-7.27, 6.18, 33.91], [-8.11, 4.63, 32.99], [-4.41, 6.18, 32.11], [-6.7, 4.63, 31.64], [-5.82, 6.18, 30.76], [-4.93, 4.63, 29.91], [-7.21, 6.18, 29.38], [-8.12, 4.63, 28.54], [-4.42, 6.18, 27.7], [-6.73, 4.61, 27.18], [-5.81, 6.15, 26.35], [-4.91, 4.6, 25.53], [-7.2, 6.11, 24.98], [-8.09, 4.55, 24.08], [-4.63, 0.12, 23.45], [-1.78, 4.63, 36.24], [-1.27, 6.18, 35.2], [-0.36, 4.63, 34.34], [-2.7, 6.18, 33.91], [-3.53, 4.63, 32.99], [-13.57, 6.18, 32.11], [-2.13, 4.63, 31.64], [-1.25, 6.18, 30.76], [-0.35, 4.63, 29.91], [-2.64, 6.18, 29.38], [-3.53, 4.63, 28.53], [-13.58, 6.18, 27.68], [-2.13, 4.65, 27.16], [-1.23, 0.01, 26.32], [-0.32, 4.66, 25.51], [-2.61, 0.06, 24.97], [-3.49, 4.74, 24.05], [-13.73, 0.02, 23.26], [-10.94, 1.53, 36.24], [-10.43, 3.08, 35.2], [-9.52, 1.53, 34.34], [-11.85, 3.08, 33.91], [-12.69, 1.53, 32.99], [-8.99, 3.08, 32.11], [-11.28, 1.53, 31.64], [-10.4, 3.08, 30.76], [-9.5, 1.53, 29.91], [-11.79, 3.08, 29.38], [-12.69, 1.52, 28.53], [-9.02, 3.07, 27.69], [-11.3, 1.51, 27.13], [-10.39, 3.06, 26.28], [-9.47, 1.52, 25.45], [-11.67, 3.1, 24.8], [-12.57, 1.53, 23.98], [-9.09, 3.01, 23.2], [-6.36, 1.53, 36.24], [-5.85, 3.08, 35.2], [-4.94, 1.53, 34.34], [-7.27, 3.08, 33.91], [-8.11, 1.53, 32.99], [-4.41, 3.08, 32.11], [-6.7, 1.53, 31.64], [-5.82, 3.08, 30.76], [-4.93, 1.53, 29.91], [-7.21, 3.08, 29.38], [-8.12, 1.52, 28.53], [-4.44, 3.08, 27.7], [-6.72, 1.51, 27.17], [-5.83, 3.07, 26.33], [-4.93, 1.54, 25.51], [-7.1, 3.03, 24.85], [-7.99, 1.45, 24.0], [-4.46, 3.13, 23.21], [-1.78, 1.53, 36.24], [-1.27, 3.08, 35.2], [-0.36, 1.53, 34.34], [-2.7, 3.08, 33.91], [-3.53, 1.53, 32.99], [-13.57, 3.08, 32.11], [-2.13, 1.53, 31.64], [-1.25, 3.08, 30.76], [-0.35, 1.53, 29.91], [-2.64, 3.08, 29.38], [-3.53, 1.53, 28.54], [-13.58, 3.08, 27.68], [-2.14, 1.56, 27.16], [-1.23, 3.1, 26.29], [-0.31, 1.54, 25.48], [-2.49, 3.17, 24.81], [-3.53, 1.63, 24.19], [-0.01, 3.0, 23.22]], "largest_force_eV_per_A": 0.057}, "notes_on_the_results": {"warnings": ["The joined cell has rearranged, moving an atom of Pt in Pt₂Ge₃ by 1.5 Å, and another search could end elsewhere."]}, "run_times": ["structure search with the learned potential PET-MAD and D3 (188 atoms): 448 s on 16 vCPUs (AMD EPYC).", "r²SCAN+rVV10 relaxation of a slab in our DFT code, 5 runs (80 to 188 atoms): 168 to 2,301 s each on 16 vCPUs (AMD EPYC, Intel Xeon).", "r²SCAN+rVV10 single point of a slab in our DFT code, 2 runs (188 atoms): 168 to 275 s each on 60 vCPUs (Intel Xeon).", "r²SCAN+rVV10 single point of a slab in our DFT code, 3 runs (80 to 108 atoms): 79 to 141 s each on 16 vCPUs (AMD EPYC)."]}